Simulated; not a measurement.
{"formula": "RbCaCeCl6", "space_group": "P-31c", "property": "band gap", "method": {"name": "HSE06, without phonons or spin–orbit coupling", "program": "dft", "known_error": "We have no test on such magnets, and in our tests on 44 magnetic insulators of 3d metals HSE06 missed the measured gap by 0.7 eV on average."}, "notes": ["The remaining notes are on the crystal's structure and ground state.", "r²SCAN+U can choose the wrong magnetic order, or give one to a crystal that really has none."], "caution": "The crystal's structure or ground state is in some doubt; see the notes after the results.", "structure": {"cell": {"a": 7.254, "c": 13.885}, "sites": [["Rb", "2b", 0, 0, 0], ["Ca", "2c", "1/3", "2/3", 0.25], ["Ce", "2d", "2/3", "1/3", 0.25], ["Cl", "12i", 0.0034, 0.3734, 0.1394]], "relaxed_in": "r²SCAN+U (U = 1 eV on Ce)", "starting_structure": "a calculated one from the Alexandria database"}, "values": {"band_gap_eV": 4.85, "gap_type": "direct", "valence_top_at": "M", "conduction_bottom_at": "M", "least_direct_gap_eV": 4.85, "sizes_of_the_largest_moments_within_atomic_spheres_μB": {"Ce": 0.98}}, "ground_state": {"method": "r²SCAN+U", "program": "dft", "energy_above_hull_meV_per_atom": 29, "band_gap_eV": 2.16, "magnetic_order": "ferromagnetic", "kind_of_order_is_decided_in_this_method": false}, "notes_on_the_results": {"notes": ["Both edges belong to the majority spin.", "The remaining notes are on the crystal's structure and ground state.", "The magnetic order is undecided, since the lowest states are too close to rank with confidence. The spins lie 7.3 Å or more apart and hardly couple, so they would be paramagnetic at all but the lowest temperatures."]}, "run_times": {"this_property": ["HSE06 single point with band energies (18 atoms, 12 k-points, bands at 3 k-points, spin-polarised): 4.4 min on 16 vCPUs (Intel Xeon)."]}}